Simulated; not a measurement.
{"formula": "HfAl", "space_group": "Cmcm", "property": "relaxed structure and formation energy", "method": {"name": "r²SCAN", "program": "dft", "known_error": "On alloys and other crystals with few anions or none in our tests, it missed measured formation enthalpies by 0.05 eV per atom and volumes by 1.5% on average. Its competing phases and elements may have used any of our builds. Put on one zero, their energies agreed within 0.13 meV per atom in nine of ten, but about one magnetic run in fifty ended in another state."}, "notes": ["The values with spin–orbit coupling rest on a further run, with no atom moved. All the others leave it out.", "The hull is built from a list of measured and predicted phases of these elements, in the same method. Most of those were relaxed by a learned potential and then loosely by DFT, which in a few left the potential's cell as it was.", "In our tests the cohesive energies of 22 transition metals missed by 0.4 eV per atom on average, and a compound carries its elements' errors in proportion.", "The states at the Fermi level are averaged over about 0.1 eV.", "A crystal with this formula and space group has been made, but this one began from another, predicted structure, and needn't have the same arrangement of atoms.", "The formation energy is relative to hcp Hf and fcc Al."], "caution": "Some of these results are doubtful; see the notes after them.", "structure": {"cell": {"a": 3.25, "b": 10.818, "c": 4.272}, "sites": [["Hf", "4c", 0, 0.1627, 0.25], ["Al", "4c", 0, 0.4298, 0.25]], "relaxed_in": "r²SCAN", "before_relaxation": {"source": "a guess, made by putting other elements into a known structure and scaling its cell", "space_group": "Cmcm", "cell": {"a": 4.02, "b": 10.339, "c": 3.79}, "sites": [["Hf", "4c", 0, 0.1443, 0.25], ["Al", "4c", 0, 0.4303, 0.25]]}}, "values": {"formation_energy_eV_per_atom": -0.454, "energy_above_hull_meV_per_atom": 20, "cohesive_energy_eV_per_atom": 5.43, "band_gap_eV": 0.0, "states_at_fermi_level_per_eV_per_atom": 0.51, "unenhanced_sommerfeld_coefficient_mJ_per_K2_per_mol_of_atoms": 1.21, "density_g_per_cm3": 9.09, "volume_Å3_per_atom": 18.77, "magnetic_order": "none", "formation_energy_with_spin_orbit_eV_per_atom": -0.456, "band_gap_with_spin_orbit_eV": 0.0, "states_at_fermi_level_with_spin_orbit_per_eV_per_atom": 0.52, "dimensions_of_bonding": 3, "is_polar": false, "nearest_neighbours_Å": {"Al–Al": 2.62, "Hf–Al": 2.86}, "neighbours": {"Hf": "7 Al (4 at 2.86, 1 at 2.89 and 2 at 3.00 Å) and 6 Hf (2 at 3.25 and 4 at 3.28 Å)", "Al": "4 Al (2 at 2.62 and 2 at 3.25 Å) and 7 Hf (4 at 2.86, 1 at 2.89 and 2 at 3.00 Å)"}, "lowest_mixture_of_other_formulas": [{"formula": "Hf6Al7", "space_group": "R-3m", "share_of_atoms": 0.65, "formation_energy_eV_per_atom": -0.489, "structure_is_from": "Alexandria"}, {"formula": "Hf4Al3", "space_group": "P6/mmm", "share_of_atoms": 0.35, "formation_energy_eV_per_atom": -0.446, "structure_is_from": "the Materials Project"}], "energy_above_that_mixture_meV_per_atom": 20}, "measured": ["The measured melting point is 2073 K (quoted by Gilev et al., 2021).", "Measured: density 8.97 g/cm³ (Bf type, powder, directly measured density).", "Measured: formation enthalpy -79.79 kJ/mol (direct synthesis calorimetry)."], "notes_on_the_results": {"notes": ["DFT reaches this structure both by itself and after a learned potential has taken the relaxation's first steps. No distortion of lower symmetry was looked for, except any that an order of spins or orbitals brings, so the crystal may be unstable against one.", "The crystal's relaxation moved far from the starting structure.", "Learned potentials relaxed some other structures of this formula and put them higher, and DFT didn't calculate them, so one may still be lower. The nearest are in space groups Pbcm and P4/mmm, and are estimated to lie about 45 and 50 meV per atom higher.", "The relaxed crystal is itself among the listed phases, one from the Materials Project, and the Materials Project or the COD lists a sample in its space group.", "No lower state came from starting with parallel spins."]}, "run_times": {"relaxation_and_ground_state": ["The learned potential PET-MAD, first guess at the structure, which DFT may not use (4 atoms): 13 s on 4 vCPUs (AMD EPYC).", "r²SCAN single point, 5 runs (4 atoms): from 7 s (144 k-points, spin-polarised) to 11 s (480 k-points, spin-polarised, light settings) on 4 vCPUs (AMD EPYC), summing to 43 s.", "r²SCAN relaxation, 3 runs (4 atoms): from 9 s (200 k-points, 2 steps) to 14 s (200 k-points, 9 steps) on 4 vCPUs (AMD EPYC), summing to 36 s.", "r²SCAN relaxation (4 atoms, 2,880 k-points, 7 steps): 18 s on 16 vCPUs (AMD EPYC).", "r²SCAN single point with band energies (4 atoms, 576 k-points, bands at 428 k-points): 16 s on 4 vCPUs (AMD EPYC).", "r²SCAN single point with density of states (4 atoms, 1,944 k-points): 25 s on 4 vCPUs (AMD EPYC).", "r²SCAN+SOC single point with density of states (4 atoms, 1,944 k-points): 26 s on 16 vCPUs (AMD EPYC).", "Together these used 21 vCPU-minutes."]}}